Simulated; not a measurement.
{"step": "AlH2I* → AlH2* + I*", "face": "Mo(110)", "about": "Part of a network of reactions for the thermal atomic layer deposition of Mo on itself. The slab was cut from the crystal at rev-vdW-DF2's lattice (a = 3.149 Å), and is 6.7 Å thick, with its lowest 50% of atoms held. In rev-vdW-DF2's tests of this slab with Cl, CO and an adatom, a finer k-mesh than the energies' moved an energy of adsorption by up to 0.03 eV (1.5%), a wider cell (where the site was the same) by 0.02 eV (0.8%), and more held layers by 0.02 eV (0.9%), where the percentages are of those energies' mean size. ", "method": "Plane-wave PAW DFT in our DFT code. rev-vdW-DF2 made the structures and vibrations, from starts that learned potentials proposed, and r²SCAN+rVV10, optB88-vdW and RPBE are single points on those structures. optB88-vdW is close kin to rev-vdW-DF2, so their agreement shows little, and RPBE has no dispersion, so it binds large fragments too weakly. A star marks what is adsorbed. Each fragment is alone in its cell on a clean face, where a film that grows is crowded and rough. Energies are electronic, with no zero-point energy unless they say so. The slab is Mo64, with its lowest 32 atoms held, in a cell of 1.12 nm² by 25 Å, with a dipole correction. Its k-mesh is 2×2 shifted for structures and 3×3 for energies, which are extrapolated from a Gaussian smearing of 0.2 eV. Each energy had a search for lower electronic states. rev-vdW-DF2's also tested for a magnet, and the other methods have spin only where it found one. Wavenumbers are with the slab held still, so by the reduced mass the stretch of a bond to one of its atoms is too low, by up to about half where that atom is much the lighter. Reactants and products are each at their lowest found, and apart, from runs that aren't among those timed here. Free molecules and solids were relaxed in rev-vdW-DF2 too, in cells and meshes of their own, and each method has one cutoff for them and the slab. Atoms count as bonded within 1.22 times the sum of their covalent radii plus 0.1 Å, and hollows of different stacking aren't told apart.", "search": "The learned potential PET-MAD began 36 scans and 80 guesses with the bonds half made, and refined the lowest, which it also tried at 24 other places. Another learned potential climbed from 32 copies of the lowest tops. A second search began from a low pose of AlH2I* that DFT had relaxed, and DFT also tried pulling that apart. DFT tried 2 of the lowest paths, and a lower one may exist. Moves between sites and conformers are taken to be faster than the step. One calculator jumped between all these structures, which is the likely cause of any warning on its trajectory's energy.", "known_errors": ["Against 15 barriers of small molecules on Ru, Rh, Ir and NiAl, derived from measurements (three are those of functionals that match molecular beams, one of them RPBE), the mean absolute error was 0.41 eV (46% of the mean size) in rev-vdW-DF2, 0.50 (55%) in r²SCAN+rVV10, 0.35 (39%) in optB88-vdW and 0.16 (18%) in RPBE. On average rev-vdW-DF2 put the 7 from the gas 0.56 eV (77%) too low, the 5 splittings on the surface 0.29 eV (31%) too low and the 3 recombinations 0.28 eV (22%) too high. In rev-vdW-DF2, 29 differences between them of over 0.2 eV (0.87 on average) were 58% off, and 86% had the right sign. So rev-vdW-DF2 missed our pass mark (0.2 eV and 25%, with differences under 50% off and 85% right in sign). RPBE met it. Trends between faces are barely tested. No measured case had a halogen, a precursor or a large ligand, or was on Mo or a silicide.", "In all 26 whole reactions that were checked against tabulated enthalpies (of metal halides, carbonyls and RuO₄), all four methods put the way from the gaseous precursor to the film too far uphill, by a mean 1.6 to 1.9 eV a molecule (47% to 57% of the mean size). Their spread doesn't show this error, and how it's shared among the steps is unknown.", "A random 162 steps were searched again on PET-MAD alone, about three times as hard and from another seed. In rev-vdW-DF2 its top was over 0.1 eV lower (about 14% of a typical barrier) in 24, and that much higher in 11. Only 10 of the lower ones were converged saddles that lead to the products, and those were at most 0.5 eV lower.", "As a test of the program alone, VASP made r²SCAN+rVV10 single points on the same structures for 1099 steps of smaller fragments without spin. Its barriers differed from our DFT code's by a mean 0.004 eV (0.6% of their mean size), and by at most 0.03."], "outcome": "The top is a saddle that was converged on DFT's forces, with a negative curvature along its mode. DFT relaxations from its two sides gave the structures before and after it. Those could stop at 0.05 eV/Å, so either may be a shelf and no true minimum. The Al–I distance is already 3.30 Å in the minimum before this saddle, as such a bond is stretched in the reactant too.", "top_above_the_reactants_eV": {"rev-vdW-DF2": 0.04, "r²SCAN+rVV10": 0.03, "optB88-vdW": 0.04, "RPBE": 0.04, "range": "0.01 eV, of values near zero (0.01 eV without RPBE)"}, "top_above_the_free_molecule_eV": {"rev-vdW-DF2": -3.7, "r²SCAN+rVV10": -4.09, "optB88-vdW": -3.58, "RPBE": -2.79, "range": "1.30 eV, 37% of their mean size (0.51 eV without RPBE)", "signs": "agree"}, "reaction_energy_eV": {"rev-vdW-DF2": -0.2, "r²SCAN+rVV10": -0.2, "optB88-vdW": -0.2, "RPBE": -0.23, "range": "0.03 eV, 14% of their mean size (0.00 eV without RPBE)", "signs": "agree"}, "rates": {"about": "By transition-state theory, at kT/h over the highest in free energy of the top and the two sides, with no tunnelling, diffusion or count of equivalent paths. Where two fragments meet, a constant is per site, and is to be multiplied by both coverages. The adsorbate's atoms vibrate harmonically on a rigid slab, with imaginary modes and those under 50 cm⁻¹ raised to that, which understates the entropy of what is loosely bound.", "°C": [200, 300, 400], "forward": {"rev-vdW-DF2_zero_point_change_to_the_top_eV": -0.01, "rev-vdW-DF2_prefactor_over_the_top_at_300_°C_per_s": "1.5e+12", "log10_rate_constant_per_s": {"rev-vdW-DF2": [11.8, 11.9, 11.9], "r²SCAN+rVV10": [11.9, 12.0, 12.0], "optB88-vdW": [11.8, 11.9, 11.9], "RPBE": [11.8, 11.9, 11.9], "range": [0.1, 0.1, 0.1], "range_without_RPBE": [0.1, 0.1, 0.1]}}, "backward": {"rev-vdW-DF2_zero_point_change_to_the_top_eV": 0.0, "rev-vdW-DF2_prefactor_over_the_top_at_300_°C_per_s": "9.0e+11", "log10_rate_constant_per_s": {"rev-vdW-DF2": [9.4, 9.9, 10.2], "r²SCAN+rVV10": [9.5, 9.9, 10.2], "optB88-vdW": [9.3, 9.8, 10.1], "RPBE": [9.1, 9.6, 9.9], "range": [0.4, 0.3, 0.3], "range_without_RPBE": [0.2, 0.1, 0.1]}}, "from_the_gas": {"about": "Of an ideal gas that is trapped at every collision, and then either leaves or takes this step, on 15 sites a nm².", "collisions_per_site_and_s_at_10_Pa": [6500.0, 5900.0, 5400.0], "log10_chance_per_collision": {"rev-vdW-DF2": [0.0, 0.0, 0.0], "r²SCAN+rVV10": [0.0, 0.0, 0.0], "optB88-vdW": [0.0, 0.0, 0.0], "RPBE": [0.0, 0.0, 0.0], "range": [0.0, 0.0, 0.0], "range_without_RPBE": [0.0, 0.0, 0.0]}}}, "in_rev-vdW-DF2": {"apart": {"AlH2I*": "Al to 3 Mo; H to 1 Mo; I to 3 Mo", "AlH2*": "Al to 4 Mo; H to 1 Mo", "I*": "I to 3 Mo"}, "along_the_path": {"before": {"eV_against_the_top_on_the_structures_mesh": -0.05, "parting_Al1–I4_Å": 3.3, "bonded": "Al to 3 Mo; H to 1 Mo; I to 3 Mo"}, "top": {"eV_against_the_top_on_the_structures_mesh": 0.0, "parting_Al1–I4_Å": 3.55, "bonded": "Al to 3 Mo; H to 1 Mo; I to 4 Mo"}, "after": {"eV_against_the_top_on_the_structures_mesh": -0.16, "parting_Al1–I4_Å": 3.75, "bonded": "Al to 4 Mo; H to 1 Mo; I to 3 Mo"}}, "at_the_top": {"bonds_to_the_slab_Å": {"Al1–Mo(s)": [2.6, 2.7, 2.92], "H3–Mo(s)": [1.83], "I4–Mo(s)": [2.8, 2.85, 3.14, 3.2]}, "own_bonds_Å": {"Al1–H2": 1.59, "Al1–H3": 1.81}, "bader_charge_e": -0.37, "bader_charges_e": {"Al1": 1.32, "H2": -0.7, "H3": -0.61, "I4": -0.39}, "work_function_eV": {"clean": 4.84, "with_it": 4.7}, "d_band_centre_of_the_bonded_atoms_when_clean_eV": -0.21, "largest_move_of_a_slab_atom_Å": 0.09, "wavenumbers_cm-1": "36i 72 88 119 147 291 335 397 466 989 1475 1858", "structure_Å": "Al1 0.00 0.00 2.19; H2 0.03 0.19 3.77; H3 -1.71 -0.46 1.81; I4 -1.27 3.32 2.30; Mo(s) -1.30 -0.66 0.04; Mo(s) 1.50 -0.62 0.03; Mo(s) 0.59 1.94 0.09; Mo(s) -3.11 4.56 0.07; Mo(s) -2.21 1.95 -0.02; Mo(s) -0.31 4.56 -0.02"}}, "notes": ["No barrier was sought between the gas and its adsorbed state."], "doubts": ["Some of these results are doubtful; see the notes after them."], "notes_on_the_results": {"doubts": ["AlH2I* is 0.57 eV higher in rev-vdW-DF2 in the lowest pose found with no bond past the usual limit."]}, "run_times": ["a search for a fragment's poses with the learned potential PET-MAD (68 atoms): 146 s on 16 vCPUs (AMD EPYC).", "a search for a step's saddles with the learned potential PET-MAD, 2 runs (68 atoms): 852 to 1,857 s each on 16 vCPUs (AMD EPYC, Intel Xeon).", "rev-vdW-DF2 search for a saddle and its ends in our DFT code, with the learned potential PET-MAD choosing the steps, 4 runs (68 atoms): 539 to 2,431 s each on 16 vCPUs (AMD EPYC).", "rev-vdW-DF2 relaxation of a slab in our DFT code (64 atoms): 29 s on 16 vCPUs (AMD EPYC).", "rev-vdW-DF2 single point on a slab in our DFT code, with a search for lower electronic states, 3 runs (64 to 68 atoms): 20 to 437 s each on 16 vCPUs (AMD EPYC, Intel Xeon).", "r²SCAN+rVV10 single point on a slab in our DFT code, with a search for lower electronic states, 2 runs (64 to 68 atoms): 166 to 211 s each on 16 vCPUs (AMD EPYC).", "optB88-vdW single point on a slab in our DFT code, with a search for lower electronic states, 2 runs (64 to 68 atoms): 41 to 57 s each on 16 vCPUs (AMD EPYC).", "RPBE single point on a slab in our DFT code, with a search for lower electronic states, 2 runs (64 to 68 atoms): 45 to 141 s each on 16 vCPUs (AMD EPYC, Intel Xeon).", "searches for saddles and their ends with a learned potential, and not DFT (68 atoms): 12 s on one shared H100.", "rev-vdW-DF2 force constants of an adsorbate by finite differences in our DFT code (68 atoms): 432 s on 16 vCPUs (Intel Xeon)."]}